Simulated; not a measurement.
{"formula": "CsLiTcBr6", "space_group": "P312", "property": "orbital make-up of the electronic states", "method": {"name": "r²SCAN+rVV10, with Löwdin's projections of the states", "program": "our DFT code", "known_error": "In our tests on 61 crystals, our DFT code and VASP agreed within 0.05 eV on a centre and 1 point on a share nine times in ten, but another choice of orbitals often changes a share by 10 to 60% of itself, and typically moves a centre by 0.1 eV, or by 0.3 for an early metal's d and 0.7 for a metal's p."}, "notes": ["Our DFT code projects the states on free atoms' orbitals, made orthogonal by Löwdin's method, and our own script averages over energy, so counts and shares are approximate.", "A shell's centre is the mean energy of the middle 80% of its filled states, over all its element's atoms, and its marks are the means around their 10% and 90% points. Its count includes its share of the bonds, so a formally empty shell has one too.", "Energies are from the valence-band top, and states are counted down to −12 eV, or −17 for Cs 5p and Br 4p. A shell may have gaps between its marks, so its centre is a mean and needn't be a level. Weight in a distant band can pull a mark far out, and the centre too.", "The shares of the highest filled and the lowest empty state are means over any states that are degenerate with them. Those within 0.3 eV can differ, since a flatter band nearby can outweigh that state.", "The rest of the states lies in shells that aren't named, such as most elements' outer s, or in no orbital, as between the atoms. Most metals' empty p shells aren't projected on, so their neighbours' counts and shares take in part of that weight.", "The empty d shell of Cs isn't projected on, so the other atoms' shares take in part of that weight.", "These states are calculated without spin–orbit coupling, which would split Br 4p and Cs 5p.", "The remaining notes are on the crystal's structure and ground state.", "Without a U, the gap in r²SCAN+rVV10 of a compound with moments on an open d shell can be several times too narrow.", "r²SCAN+rVV10 can choose the wrong magnetic order, or give one to a crystal that really has none."], "structure": {"cell": {"a": 6.707, "c": 8.13}, "sites": [["Cs", "1a", 0, 0, 0], ["Li", "1d", "1/3", "2/3", 0.5], ["Tc", "1f", "2/3", "1/3", 0.5], ["Br", "6l", 0.3699, 0.0184, 0.6796]], "relaxed_in": "r²SCAN+rVV10", "starting_structure": "a calculated one from the Alexandria database"}, "values": {"filled_shells": {"Cs 5p": {"electrons_per_atom": 6.0, "centre_eV": -6.98, "lower_mark_eV": -7.0, "upper_mark_eV": -6.9}, "Tc 4d": {"electrons_per_atom": 5.3, "centre_eV": -2.61, "lower_mark_eV": -3.7, "upper_mark_eV": -0.2}, "Br 4p": {"electrons_per_atom": 5.4, "centre_eV": -1.58, "lower_mark_eV": -3.5, "upper_mark_eV": -0.3}}, "shares_within_0.3_eV_of_the_valence_band_top_percent": {"Br 4p": 79, "Tc 4d": 20, "the rest": 1}, "shares_within_0.3_eV_of_the_conduction_band_bottom_percent": {"Tc 4d": 78, "Br 4p": 19, "the rest": 3}, "shares_of_the_highest_filled_state_percent": {"Br 4p": 73, "Tc 4d": 26, "the rest": 1}, "shares_of_the_lowest_empty_state_percent": {"Tc 4d": 81, "Br 4p": 16, "the rest": 3}}, "ground_state": {"method": "r²SCAN+rVV10", "program": "our DFT code", "energy_above_hull_meV_per_atom": 81, "magnetic_order": "antiferromagnetic"}, "notes_on_the_results": {"notes": ["The highest energy at which Cs 5p holds most of the states is −6.90 eV, and the next band begins 3.05 eV above that."]}, "run_times": {"this_property": ["Our DFT code, r²SCAN+rVV10 single point with density of states (18 atoms, 5×5×5 k-mesh, 10×10×10 k-mesh for the density of states, spin-polarised): 6.7 min on 16 vCPUs (Intel Xeon)."]}}